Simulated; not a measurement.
{"fragment": "TiF3", "formula": "TiF3", "face": "Al₃Ti(110)", "about": "Part of a network of reactions for the thermal atomic layer deposition of Al3Ti on itself. The slab was cut from the crystal at rev-vdW-DF2's lattice (a = 3.833, c = 8.610 Å), and is 8.1 Å thick, with its lowest 57% of atoms held and Al outermost. In rev-vdW-DF2 it had the lowest surface energy of 23 endings of 9 low-index faces that aren't polar, each in its smallest cell, at chemical potentials midway between those of the film's equilibria with its two neighbouring solids. In rev-vdW-DF2's tests of this slab with Cl, CO and an adatom, a finer k-mesh than the energies' moved an energy of adsorption by up to 0.03 eV (1.9%), a wider cell (where the site was the same) by 0.007 eV (0.5%), and more held layers by 0.07 eV (4.5%), where the percentages are of those energies' mean size.", "method": "Plane-wave PAW DFT. rev-vdW-DF2 made the structures and vibrations, from starts that learned potentials proposed, and r²SCAN+rVV10, optB88-vdW and RPBE are single points on those structures. optB88-vdW is close kin to rev-vdW-DF2, so their agreement shows little, and RPBE has no dispersion, so it binds large fragments too weakly. A star marks what is adsorbed. Each fragment is alone in its cell on a clean face, where a film that grows is crowded and rough. Energies are electronic, with no zero-point energy unless they say so. The slab is Al66Ti18, with its lowest 48 atoms held, in a cell of 1.40 nm² by 22.5 Å, with a dipole correction. Its k-mesh is 2×2 shifted for structures and 3×3 shifted for energies, which are extrapolated from a Gaussian smearing of 0.2 eV. Each energy had a search for lower electronic states. rev-vdW-DF2's also tested for a magnet, and the other methods have spin only where it found one. Free molecules and solids were relaxed in rev-vdW-DF2 too, in cells and meshes of their own, and each method has one cutoff for them and the slab. Atoms count as bonded within 1.22 times the sum of their covalent radii plus 0.1 Å, and hollows of different stacking aren't told apart. Wavenumbers are with the slab held still, so by the reduced mass the stretch of a bond to one of its atoms is too low, by up to about half where that atom is much the lighter.", "search": "The learned potential PET-MAD relaxed 56 starts, which were made by docking it at random sites. It then tried 32 changes to the lowest. Another learned potential relaxed 96 more starts. DFT relaxed 3 of the proposed structures. Its state came from none of those searches' starts, but from a second search or a saddle's descent.", "known_errors": ["Against 9 binding energies of H, O and small molecules on Ru, Rh and Ir, derived from measurements, the mean absolute error was 0.33 eV (29% of the mean size) in rev-vdW-DF2, 0.49 (43%) in r²SCAN+rVV10, 0.33 (29%) in optB88-vdW and 0.29 (25%) in RPBE. In rev-vdW-DF2, all of them were too strong. RPBE's error is mostly that of NH₃ and two alkanes, which it binds too weakly or not at all. In rev-vdW-DF2, 7 differences between them of over 0.2 eV (0.61 on average) were 25% off, and 100% had the right sign. So rev-vdW-DF2 missed our pass mark (0.2 eV and 25%, with differences under 50% off and 85% right in sign). Trends between faces are barely tested. No measured case had a halogen, a precursor or a large ligand, or was on Mo or a compound.", "In all 26 whole reactions that were checked against tabulated enthalpies (of metal halides, carbonyls and RuO₄), all four methods put the way from the gaseous precursor to the film too far uphill, by a mean 1.6 to 1.9 eV a molecule (47% to 57% of the mean size). Their spread doesn't show this error, and how it's shared among the steps is unknown.", "A random 75 early fragments were searched again, about three times as hard and from another seed. In rev-vdW-DF2 that found a state over 0.1 eV lower (3% of a mean formation energy) in 6 of them, by at most 0.8 eV. The larger ones among them had had about 50 to 65 starts on PET-MAD, where later ones have 112."], "first_starts_that_became_something_else_on_PET-MAD": {"TiF2* + F*": 4}, "adsorption_energy_eV": {"reaction": "TiF3(g) → TiF3*", "unpaired_electrons_in_the_gas": 1, "rev-vdW-DF2": -2.49, "r²SCAN+rVV10": -2.77, "optB88-vdW": -2.55, "RPBE": -1.56, "range": "1.21 eV, 52% of their mean size (0.28 eV without RPBE)", "signs": "agree"}, "formation_energy_eV": {"reaction": "Ti(solid) + 3 HF(g) → TiF3* + 1.5 H2(g)", "rev-vdW-DF2": -5.69, "r²SCAN+rVV10": -6.25, "optB88-vdW": -6.01, "RPBE": -4.93, "range": "1.32 eV, 23% of their mean size (0.56 eV without RPBE)", "signs": "agree"}, "desorption": {"about": "Whole, by detailed balance with an ideal gas, assuming that every collision sticks with no barrier, on 15 sites a nm². It may react sooner. The adsorbate's atoms vibrate harmonically on a rigid slab, with imaginary modes and those under 50 cm⁻¹ raised to that, which understates the entropy of what is loosely bound.", "°C": [200, 300, 400], "rev-vdW-DF2_zero_point_change_on_adsorbing_eV": 0.03, "free_energy_of_adsorption_at_10_Pa_eV": {"rev-vdW-DF2": [-1.08, -0.79, -0.51], "r²SCAN+rVV10": [-1.36, -1.08, -0.8], "optB88-vdW": [-1.13, -0.85, -0.57], "RPBE": [-0.15, 0.13, 0.41]}, "log10_rate_constant_per_s": {"rev-vdW-DF2": [-7.6, -3.1, 0.0], "r²SCAN+rVV10": [-10.6, -5.6, -2.1], "optB88-vdW": [-8.2, -3.6, -0.4], "RPBE": [2.3, 5.0, 6.9], "range": [12.9, 10.6, 9.0], "range_without_RPBE": [3.0, 2.5, 2.1]}}, "in_rev-vdW-DF2": {"bonded": "Ti to 4 Al and 1 Ti; F to 1 Al (×3)", "bonds_to_the_slab_Å": {"Ti1–Ti(s)": [2.58], "Ti1–Al(s)": [2.81, 2.84, 2.85, 2.91], "F2–Al(s)": [1.9], "F3–Al(s)": [1.85], "F4–Al(s)": [1.89]}, "own_bonds_Å": {"Ti1–F2": 1.97, "Ti1–F3": 2.04, "Ti1–F4": 1.99}, "bader_charge_e": -1.41, "bader_charges_e": {"Ti1": 1.17, "F2": -0.85, "F3": -0.86, "F4": -0.86}, "work_function_eV": {"clean": 4.3, "with_it": 4.41}, "d_band_centre_of_the_bonded_atoms_when_clean_eV": 1.23, "moment_of_the_cell_μB": 0.62, "largest_move_of_a_slab_atom_Å": 0.13, "wavenumbers_cm-1": "112 116 144 147 196 207 275 292 305 401 425 473", "poses_and_their_eV_above_it_on_the_structures_mesh": [["Ti to 4 Al and 1 Ti; F to 1 Al (×3)", 0.0], ["Ti to 4 Al and 1 Ti; F to 1 Al (×2)", 0.13]], "structure_Å": "Ti1 0.00 0.00 1.28; F2 1.39 -1.31 1.79; F3 -1.28 -1.49 1.84; F4 -1.23 1.47 1.84; Ti(s) 0.03 0.03 -1.30; Al(s) 1.43 2.20 0.02; Al(s) -1.39 -2.13 0.11; Al(s) -1.36 2.21 0.11; Al(s) 1.47 -2.10 0.06"}, "doubts": ["Some of these results are doubtful; see the notes after them."], "notes_on_the_results": {"doubts": ["It has a moment in r²SCAN+rVV10 that differs from rev-vdW-DF2's by over 2 μB, so that energy may include the slab's own magnetism."]}, "run_times": ["a search for a fragment's poses with the learned potential PET-MAD (88 atoms): 212 s on 16 vCPUs (AMD EPYC).", "relaxations with a learned potential, and not DFT (88 atoms): 14 s on one shared H100.", "rev-vdW-DF2 relaxation of a slab, 4 runs (84 to 88 atoms): 22 to 276 s each on 16 vCPUs (AMD EPYC, Intel Xeon).", "rev-vdW-DF2 single point on a slab, with a search for lower electronic states, 3 runs (84 to 88 atoms): 23 to 285 s each on 16 vCPUs (AMD EPYC).", "r²SCAN+rVV10 single point on a slab, with a search for lower electronic states, 2 runs (84 to 88 atoms): 110 to 957 s each on 16 vCPUs (AMD EPYC).", "optB88-vdW single point on a slab, with a search for lower electronic states, 2 runs (84 to 88 atoms): 43 to 131 s each on 16 vCPUs (AMD EPYC).", "RPBE single point on a slab, with a search for lower electronic states, 2 runs (84 to 88 atoms): 31 to 153 s each on 16 vCPUs (AMD EPYC).", "rev-vdW-DF2 force constants of an adsorbate by finite differences in the DFT code (88 atoms): 315 s on 16 vCPUs (AMD EPYC)."]}